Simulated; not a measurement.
{"fragment": "CCCHCC", "formula": "C5H", "face": "NiAl(110)", "about": "Part of a network of reactions for the thermal atomic layer deposition of NiAl on itself. The slab was cut from the crystal at rev-vdW-DF2's lattice (a = 2.881 Å), and is 6.2 Å thick, with its lowest 50% of atoms held and Al and Ni outermost. In rev-vdW-DF2 it had the lowest surface energy of 8 endings of 5 low-index faces that aren't polar, each in its smallest cell, at chemical potentials midway between those of the film's equilibria with its two neighbouring solids. In rev-vdW-DF2's tests of this slab with Cl, CO and an adatom, a finer k-mesh than the energies' moved an energy of adsorption by up to 0.02 eV (1.2%), a wider cell (where the site was the same) by 0.01 eV (1.1%), and more held layers by 0.04 eV (2.9%), where the percentages are of those energies' mean size.", "method": "Plane-wave PAW DFT. rev-vdW-DF2 made the structures and vibrations, from starts that learned potentials proposed, and r²SCAN+rVV10, optB88-vdW and RPBE are single points on those structures. optB88-vdW is close kin to rev-vdW-DF2, so their agreement shows little, and RPBE has no dispersion, so it binds large fragments too weakly. A star marks what is adsorbed. Each fragment is alone in its cell on a clean face, where a film that grows is crowded and rough. Energies are electronic, with no zero-point energy unless they say so. The slab is Al32Ni32, with its lowest 32 atoms held, in a cell of 0.94 nm² by 22.5 Å, with a dipole correction. Its k-mesh is 2×2 shifted for structures and 3×3 for energies, which are extrapolated from a Gaussian smearing of 0.2 eV. Each energy had a search for lower electronic states. rev-vdW-DF2's also tested for a magnet, and the other methods have spin only where it found one. Free molecules and solids were relaxed in rev-vdW-DF2 too, in cells and meshes of their own, and each method has one cutoff for them and the slab. Atoms count as bonded within 1.22 times the sum of their covalent radii plus 0.1 Å, and hollows of different stacking aren't told apart. Wavenumbers are with the slab held still, so by the reduced mass the stretch of a bond to one of its atoms is too low, by up to about half where that atom is much the lighter.", "search": "The learned potential PET-MAD relaxed 112 starts, which were made by docking it at random sites. It then tried 96 changes to the lowest. Another learned potential relaxed 144 more starts. DFT relaxed 4 of the proposed structures.", "known_errors": ["Against 9 binding energies of H, O and small molecules on Ru, Rh and Ir, derived from measurements, the mean absolute error was 0.33 eV (29% of the mean size) in rev-vdW-DF2, 0.49 (43%) in r²SCAN+rVV10, 0.33 (29%) in optB88-vdW and 0.29 (25%) in RPBE. In rev-vdW-DF2, all of them were too strong. RPBE's error is mostly that of NH₃ and two alkanes, which it binds too weakly or not at all. In rev-vdW-DF2, 7 differences between them of over 0.2 eV (0.61 on average) were 25% off, and 100% had the right sign. So rev-vdW-DF2 missed our pass mark (0.2 eV and 25%, with differences under 50% off and 85% right in sign). Trends between faces are barely tested. No measured case had a halogen, a precursor or a large ligand, or was on Mo or a compound.", "A random 75 early fragments were searched again, about three times as hard and from another seed. In rev-vdW-DF2 that found a state over 0.1 eV lower (3% of a mean formation energy) in 6 of them, by at most 0.8 eV. The larger ones among them had had about 50 to 65 starts on PET-MAD, where later ones have 112."], "formation_energy_eV": {"reaction": "5 CH4(g) → CCCHCC* + 9.5 H2(g)", "rev-vdW-DF2": 8.42, "r²SCAN+rVV10": 9.02, "optB88-vdW": 8.46, "RPBE": 9.96, "range": "1.54 eV, 17% of their mean size (0.60 eV without RPBE)", "signs": "agree"}, "in_rev-vdW-DF2": {"bonded": "C to 1 Al and 2 Ni; C to 1 Al and 1 Ni (×2); C to 1 Al; C to 2 Al and 2 Ni", "bonds_to_the_slab_Å": {"C1–Ni(s)": [1.89, 2.15], "C1–Al(s)": [2.14], "C2–Ni(s)": [2.18], "C2–Al(s)": [2.25], "C3–Al(s)": [2.44], "C5–Ni(s)": [1.96], "C5–Al(s)": [2.2], "C6–Ni(s)": [1.95, 2.05], "C6–Al(s)": [2.04, 2.5]}, "own_bonds_Å": {"C1–C2": 1.29, "C2–C3": 1.43, "C3–H4": 1.1, "C3–C5": 1.4, "C5–C6": 1.36}, "bader_charge_e": -2.34, "bader_charges_e": {"C1": -0.52, "C2": -0.53, "C3": -0.04, "H4": 0.09, "C5": -0.49, "C6": -0.85}, "work_function_eV": {"clean": 4.89, "with_it": 4.58}, "d_band_centre_of_the_bonded_atoms_when_clean_eV": -1.53, "largest_move_of_a_slab_atom_Å": 0.26, "wavenumbers_cm-1": "144 235 262 284 325 350 363 426 439 461 607 693 907 1036 1256 1525 1757 3028", "poses_and_their_eV_above_it_on_the_structures_mesh": [["C to 1 Al and 2 Ni; C to 1 Al and 1 Ni (×2); C to 1 Al; C to 2 Al and 2 Ni", 0.0], ["C to 1 Al and 2 Ni (×2); C to 1 Al and 1 Ni (×2); C to 1 Al", 0.25], ["C to 2 Al and 2 Ni; C to 1 Ni; C to 1 Al; C to 2 Al and 1 Ni", 0.29], ["C to 1 Al and 2 Ni (×2); C to 1 Al and 1 Ni (×2); C to 1 Al", 0.59]], "structure_Å": "C1 0.00 0.00 1.20; C2 1.15 0.43 1.60; C3 2.46 0.71 2.09; H4 2.59 1.38 2.95; C5 3.57 0.14 1.45; C6 4.84 0.28 1.01; Al(s) 1.35 -0.98 -0.15; Ni(s) 0.53 1.62 -0.12; Ni(s) -1.20 -0.79 -0.03; Al(s) 3.05 1.65 -0.07; Ni(s) 3.73 -1.02 -0.13; Al(s) 6.31 -0.81 0.11; Ni(s) 5.60 1.73 -0.05"}, "run_times": ["a search for a fragment's poses with the learned potential PET-MAD (70 atoms): 471 s on 16 vCPUs (AMD EPYC).", "relaxations with a learned potential, and not DFT (70 atoms): 16 s on one shared H100.", "rev-vdW-DF2 relaxation of a slab, 5 runs (64 to 70 atoms): 23 to 78 s each on 16 vCPUs (AMD EPYC).", "rev-vdW-DF2 single point on a slab, with a search for lower electronic states, 3 runs (64 to 70 atoms): 11 to 218 s each on 16 vCPUs (AMD EPYC).", "r²SCAN+rVV10 single point on a slab, with a search for lower electronic states, 2 runs (64 to 70 atoms): 71 to 96 s each on 16 vCPUs (AMD EPYC).", "optB88-vdW single point on a slab, with a search for lower electronic states, 2 runs (64 to 70 atoms): 18 to 29 s each on 16 vCPUs (AMD EPYC).", "RPBE single point on a slab, with a search for lower electronic states, 2 runs (64 to 70 atoms): 17 to 28 s each on 16 vCPUs (AMD EPYC).", "rev-vdW-DF2 force constants of an adsorbate by finite differences in the DFT code (70 atoms): 349 s on 16 vCPUs (AMD EPYC)."]}